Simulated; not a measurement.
{"formula": "MnTi5(PO4)6", "space_group": "P1", "property": "magnetic ground state among collinear orders", "method": {"name": "r²SCAN+U (U = 1.7 eV on Mn and 1.4 eV on Ti)", "program": "dft", "known_error": "On oxides and halides with a U in our tests, it told rightly whether a magnet has a net moment or is an antiferromagnet in 158 of 184, missed measured ordered moments by 0.3 μB on average, and gave an order to 10 of 11 that really have none. Its competing phases and elements may have used any of our builds. Put on one zero, their energies agreed within 0.13 meV per atom in nine of ten, but about one magnetic run in fifty ended in another state."}, "notes": ["The moments are spins alone, and a site's is that within a sphere whose radius is about 0.4 of its atom's shortest bond.", "A label such as Ti1 counts that element's sites, in the structure's order.", "In our tests on oxides, the gap in r²SCAN with a U missed measured ones by 0.5 eV on average, and was about as often too wide as too narrow.", "With a U, an order of the d orbitals can distort a crystal far more than it really does."], "caution": "Some of these results are doubtful; see the notes after them.", "structure": {"cell": {"a": 8.432, "b": 8.471, "c": 8.476, "alpha": 61.53, "beta": 61.77, "gamma": 61.84}, "sites": [["Mn", "1a", 0, 0, 0], ["Ti", "1a", 0.1437, 0.1498, 0.1458], ["Ti", "1a", 0.2875, 0.2942, 0.2891], ["Ti", "1a", 0.4992, 0.5031, 0.5007], ["Ti", "1a", 0.6453, 0.6511, 0.6465], ["Ti", "1a", 0.7903, 0.7955, 0.7912], ["P", "1a", 0.1001, 0.6939, 0.3986], ["P", "1a", 0.1966, 0.6033, 0.8949], ["P", "1a", 0.3967, 0.1041, 0.6922], ["P", "1a", 0.5967, 0.8992, 0.195], ["P", "1a", 0.6914, 0.4024, 0.1026], ["P", "1a", 0.8945, 0.2003, 0.5991], ["O", "1a", 0.0319, 0.6636, 0.8245], ["O", "1a", 0.0495, 0.205, 0.4013], ["O", "1a", 0.106, 0.8878, 0.2471], ["O", "1a", 0.1309, 0.543, 0.3298], ["O", "1a", 0.18, 0.7478, 0.9589], ["O", "1a", 0.1968, 0.4067, 0.0515], ["O", "1a", 0.2474, 0.1048, 0.8875], ["O", "1a", 0.2545, 0.6259, 0.4847], ["O", "1a", 0.3278, 0.1372, 0.5399], ["O", "1a", 0.3934, 0.5714, 0.7372], ["O", "1a", 0.3986, 0.0553, 0.1966], ["O", "1a", 0.4814, 0.259, 0.6268], ["O", "1a", 0.5411, 0.3314, 0.1337], ["O", "1a", 0.553, 0.9065, 0.7154], ["O", "1a", 0.5641, 0.7417, 0.3909], ["O", "1a", 0.6243, 0.4859, 0.2573], ["O", "1a", 0.6551, 0.831, 0.0306], ["O", "1a", 0.7172, 0.5574, 0.905], ["O", "1a", 0.7371, 0.3973, 0.5678], ["O", "1a", 0.7425, 0.9644, 0.1765], ["O", "1a", 0.8244, 0.0367, 0.6554], ["O", "1a", 0.8877, 0.2528, 0.1081], ["O", "1a", 0.9019, 0.7182, 0.5542], ["O", "1a", 0.959, 0.179, 0.746]], "relaxed_in": "r²SCAN+U (U = 1.7 eV on Mn and 1.4 eV on Ti)", "starting_structure": "a calculated one from the Materials Project"}, "values": {"magnetic_order": "antiferromagnetic", "kind_of_order_is_decided_in_this_method": true, "net_moment_μB_per_formula_unit": 0.0, "site_moments_μB": {"Mn": [4.13, -4.13], "Ti1": [0.72, -0.72], "Ti2": [0.69, -0.69], "Ti4": [1.27, -1.27], "Ti5": [0.13, -0.13]}, "list_of_orders": [{"order": "the ground state's order (spins opposed in all of the Ti1–Ti2 pairs at 2.99 Å, all of the Mn–Ti1 pairs at 3.02 Å, all of the Mn–Ti4 pairs at 5.00 Å and none of the Ti2–Ti4 pairs at 5.02 Å)", "energy_meV_per_magnetic_atom": -9.2}, {"order": "spins opposed in all of the Ti1–Ti2 pairs at 2.99 Å, all of the Mn–Ti1 pairs at 3.02 Å, all of the Mn–Ti4 pairs at 5.00 Å and all of the Ti2–Ti4 pairs at 5.02 Å", "energy_meV_per_magnetic_atom": -9.0}, {"order": "spins opposed in all of the Ti1–Ti2 pairs at 2.99 Å, all of the Mn–Ti1 pairs at 3.02 Å, half of the Mn–Ti4 pairs at 5.00 Å and half of the Ti2–Ti4 pairs at 5.02 Å", "energy_meV_per_magnetic_atom": -9.0}, {"order": "parallel spins", "energy_meV_per_magnetic_atom": 0}]}, "ground_state": {"method": "r²SCAN+U", "program": "dft", "energy_above_hull_meV_per_atom": 56}, "notes_on_the_results": {"notes": ["By their coarse meshes of k-points, the list's energies can be several meV off.", "The crystal's structure is within 0.1 Å of space group R3.", "The crystal's relaxation began in space group R3 with 36 atoms in the primitive cell, and didn't keep that symmetry.", "Spins are opposed in all of the Ti1–Ti2 pairs at 2.94 Å and in all of the Mn–Ti1 pairs at 2.99 Å.", "This is the lowest state found from 18 collinear starts. The list's distances and energies, per magnetic atom, are from rougher runs with fewer k-points, on the structure relaxed from parallel spins. With the two compared states relaxed and with the full k-points, this state lies 12.3 meV per magnetic atom below parallel spins. The list leaves out further states, from −6.5 up. The atoms that count as magnetic here are all of the Mn and 3/5 of the Ti.", "The electrons with a U may settle in several states, and this is the lowest that a search found in this cell. The orbitals with a U have less symmetry than the starting structure, and the atoms were free to follow. A run that starts from free atoms' orbitals, with high parallel spins, ends instead in a metal. That lies 12 meV per atom above the lowest state that a search of the orbitals finds, with both on a starting guess that a learned potential had relaxed and DFT hadn't."]}}